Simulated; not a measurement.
{"formula": "Mn2Al", "space_group": "Cmcm", "property": "Bader charges", "method": {"name": "r²SCAN, with Bader's analysis of the density", "program": "our DFT code", "known_error": "In our tests on over 100 crystals, our DFT code's and VASP's mean charges of an element differed by 0.01 e in the median, and by about 0.3 e at most, in perchlorates, where our DFT code's match a calculation with all the electrons."}, "notes": ["Sites are numbered by element in the order of the structure's list, and are given only where an element's atoms differ by 0.05 e or more.", "A Bader charge is not an oxidation state: in a salt it's usually smaller, and in an alloy it also counts how the atoms share the space.", "Our own script averages the atoms' charges, and gives any maximum of the density on a bond between two like atoms of a non-metal or metalloid to those atoms.", "Electrons between the atoms, as in an electride, count as an atom's unless the density has a maximum there.", "The remaining notes are on the crystal's structure and ground state.", "r²SCAN can give a metal moments that are too large, or that the real one lacks, and can choose the wrong order.", "r²SCAN's large moments on Mn made several metals' volumes over 5% too large in our tests."], "caution": "The crystal's structure or ground state is in some doubt; see the notes after the results.", "structure": {"cell": {"a": 3.835, "b": 11.358, "c": 3.905}, "sites": [["Mn", "4c", 0, 0.0844, 0.25], ["Mn", "4c", 0, 0.7507, 0.25], ["Al", "4c", 0, 0.4176, 0.25]], "relaxed_in": "r²SCAN", "starting_structure": "a calculated one from the Alexandria database"}, "values": {"mean_charges_e": {"Mn": -0.18, "Al": 0.37}, "charges_of_unlike_sites_e": {"Mn1": -0.32, "Mn2": -0.05}, "mean_basin_volumes_Å3": {"Mn": 14.8, "Al": 12.9}}, "ground_state": {"method": "r²SCAN", "program": "our DFT code", "energy_above_hull_meV_per_atom": 29, "magnetic_order": "ferrimagnetic"}, "notes_on_the_results": {"notes": ["The remaining notes are on the crystal's structure and ground state.", "The crystal's relaxation moved far from the starting structure."]}, "run_times": {"this_property": ["Our DFT code, r²SCAN single point with Bader charges (6 atoms, 972 k-points, spin-polarised): 59 s on 4 vCPUs (AMD EPYC)."]}}